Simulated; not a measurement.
{"formula": "Hf2TaAl", "space_group": "P4/mmm", "property": "electric field gradients and quadrupole couplings", "method": {"name": "r²SCAN", "program": "dft", "known_error": "In our tests on 74 crystals, 83 quadrupole couplings of various elements lay typically 10% from the measured ones, and within 25% four times in five, though small ones can be far off."}, "notes": ["The gradients are for atoms at rest. Vzz is the tensor's principal value of largest size. A coupling is the size of eQVzz/h, for the isotope's tabulated quadrupole moment Q (Stone, IAEA, INDC(NDS)-0833, 2021).", "Spin–orbit coupling is left out, which can move the gradients at and beside Hf and Ta. In our tests it moved some heavy elements' by next to nothing, and Bi's in Bi₂Se₃ by over half."], "caution": "Some of these results are doubtful; see the notes after them.", "values": {"sites": {"Hf": {"Vzz_1e21_V_per_m2": -16.7, "asymmetry": 0.4, "isotope": "177Hf", "quadrupole_coupling_size_MHz": 1358, "highest_NQR_line_MHz": 286}, "Ta": {"Vzz_1e21_V_per_m2": -13.9, "asymmetry": 0.0, "isotope": "181Ta", "quadrupole_coupling_size_MHz": 1065, "highest_NQR_line_MHz": 228}, "Al": {"Vzz_1e21_V_per_m2": -0.27, "asymmetry": 0.0, "Vzz_axis": "along c", "isotope": "27Al", "quadrupole_coupling_size_MHz": 0.957, "highest_NQR_line_MHz": 0.287}}}, "structure": {"cell": {"a": 4.343, "c": 4.083}, "sites": [["Hf", "2e", 0, 0.5, 0.5], ["Ta", "1a", 0, 0, 0], ["Al", "1c", 0.5, 0.5, 0]], "relaxed_in": "r²SCAN", "starting_structure": "a calculated one from the Alexandria database"}, "ground_state": {"method": "r²SCAN", "program": "dft", "energy_above_hull_meV_per_atom": 90, "magnetic_order": "none"}, "notes_on_the_results": {"notes": ["By Löwdin's projections, Al's p orbital along the axis of Vzz holds 0.84 electrons, and the two across it 0.85 each on average. These counts move charge from anions to cations, so they compare only between sites with like neighbours, and to about 0.03 electron. In our tests an imbalance of under 0.2 electron followed the gradient poorly.", "At Hf and Ta, a coarser mesh of k-points may change the gradient by up to a quarter, or by 0.04 × 10²¹ V/m² where it is small."]}, "run_times": {"this_property": ["r²SCAN single point with electric field gradients (4 atoms, 12,312 k-points): 24 s on 16 vCPUs (Intel Xeon).", "r²SCAN single point with electric field gradients (4 atoms, 5,096 k-points): 42 s on 4 vCPUs (Intel Xeon).", "r²SCAN single point (4 atoms, 2,662 k-points): 37 s on 4 vCPUs (Intel Xeon).", "Together these used 12 vCPU-minutes."]}}